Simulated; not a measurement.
{"formula": "HfVAs", "space_group": "Pnma", "property": "magnetic moments under pressure", "method": {"name": "r²SCAN, from cells of slightly less and more volume with the shape and atoms relaxed, at 0 K", "program": "dft", "known_error": "In our tests of r²SCAN on three strongly magnetic metals, the net moment's fall with pressure was within 12% of the measured one in two of them, but three times too small in YFe₂, and in 29 crystals whose d ln m/d ln V was 1 or more, another meta-GGA found no magnetic order in half, and typically differed by a factor of two in the rest."}, "notes": ["The values leave out spin–orbit coupling."], "caution": "The crystal's structure or ground state is in some doubt; see the notes after the results.", "values": {"log_moment_slope_with_log_volume": null, "hydrostatic_bulk_modulus_GPa": 137}, "structure": {"cell": {"a": 6.738, "b": 3.561, "c": 8.078}, "sites": [["Hf", "4c", 0.0442, 0.25, 0.1672], ["V", "4c", 0.1279, 0.25, 0.5584], ["As", "4c", 0.2567, 0.25, 0.861]], "relaxed_in": "r²SCAN", "starting_structure": "a calculated one, made by putting other elements into a structure from the Materials Project or the Crystallography Open Database and relaxing it with the learned potential PET-OMat"}, "ground_state": {"method": "r²SCAN", "program": "dft", "energy_above_hull_meV_per_atom": 0, "magnetic_order": "antiferromagnetic", "kind_of_order_is_decided_in_this_method": false}, "notes_on_the_results": {"notes": ["With 2% less and more volume (steps of 0.02 in ln V), and the shape and atoms relaxed, in the same magnetic order, the pressure changes by +2.83 and −2.63 GPa, which is a bulk modulus of 137 GPa. Each 1% of volume changes a by 0.34%, b by 0.31% and c by 0.36%.", "The moments are lost when squeezed, so no slope is given. From the squeezed cell to the stretched one, the integral of the spin density's size is 0.000, 0.317 and 0.436 μB per atom.", "The remaining notes are on the crystal's structure and ground state.", "The magnetic order is undecided, since the lowest states are too close to rank with confidence. Only some starts reach its moments, and DFT often gives such a metal moments that the real one lacks, so this one's may not be real."]}, "run_times": {"this_property": ["r²SCAN relaxation in a fixed cell, 10 runs (12 atoms, 420 k-points, spin-polarised): from 54 s (3 steps) to 5.0 min (4 steps) on 16 vCPUs, summing to 22 min."]}}